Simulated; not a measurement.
{"subject": "Diffusion of Sn in place of Rh, with one Rh vacancy, along the Σ5 (310)[001] symmetric tilt boundary of RhAl (CsCl type)", "series": ["Vacancies, alone or with a guest, diffusing along the Σ5 (310)[001] symmetric tilt boundary of RhAl (CsCl type), in which the moving element changes", "Diffusion of Sn in place of Rh, with one Rh vacancy, along grain boundaries of RhAl (CsCl type), in which the boundary changes"], "method": "Plane-wave PAW r²SCAN, at a cutoff of 450 eV, with no spin–orbit coupling, zero-point energy, tunnelling or entropy. The periodic cell has 156 sites and one defect, 8.9 Å from its images. Its size is fixed, as are the atoms at its second boundary, 12.7 Å away. The perfect crystal's cell has 128 sites, and meshes that are about as dense. A learned potential proposed the defect's forms and the hops between them, some of several atoms at once, within about 4.5 Å of the boundary. An optimiser of ours then relaxed on r²SCAN's forces the forms that might be lowest, and the forms and saddles of the lowest routes, aiming at 0.03 eV/Å, on 5 k-points and with a Gaussian smearing of 0.25 eV. Those runs had no spin. It passed by those of the host's hops that the potential, corrected by the case's DFT results, put about 0.3 eV or more under their route's top. For some lesser hop it found only a path that stays under the route's top, and no saddle. Hops in which atoms pass from site to site in a ring round the cell, or that take an antisite about half its width from the rest of the defect, were left out. Each relaxed hop was traced from end to end, in steps that move no atom by more than about 1 Å, so a short one may have no points but its ends and its top. No frequencies were calculated. Each energy is a single point on 27 k-points, with a search for lower electronic states, extrapolated from a smearing of 0.15 eV. There the program solves a few k-points and interpolates to the rest, and the search's trials take a coarser mesh. The other methods are such single points on r²SCAN's deciding structures, on 27 k-points, scaled to their own volume of RhAl: PBEsol (360 eV, lengths × 0.9977) and RPBE (360 eV, lengths × 1.0142). Lengths, charges and moments are r²SCAN's. A route is a chain of hops that carries Sn on without end, at least partly along the named direction, and its migration barrier is its highest point over that defect's lowest form. A guest and its vacancy or extra atom travel together, within about half the cell's width, so routes on which they part are left out. Of the host's atoms only Rh was sent from site to site, so forms and routes with antisites weren't sought, though any that turned up count. They could raise or lower the barrier. Each migration barrier counts from the lowest state in its own cell, so where the boundary binds the mover it can have a higher one than the crystal and still carry more.", "known_errors": "In random cases without a gap, a second search, twice as hard and on another potential, changed the easiest direction's value by 0.03 eV on average (2% of the mean value), and by over 0.1 eV in 4 of 32, and the other direction's by 0.02 eV on average (1% of the mean value), and by over 0.1 eV in 3 of 32. In tests, mostly of metals' grain boundaries, a new search in a cell of about twice the area changed the easiest direction's value by 0.15 eV on average (8% of the mean value), and by over 0.1 eV in 7 of 12, and the other direction's by 0.13 eV on average (6% of the mean value), and by over 0.1 eV in 3 of 11. One ordered boundary or interface at 0 K isn't a real one, which is more disordered and has many routes. ", "lab_check": "Too few measurements could be compared to pass or fail our migration barriers in conducting compounds. The mean error of r²SCAN was 1.56 eV for 3 loosely measured activation energies of guests in films of TiN (205% of their size, with all of ours too high). Such measurements disagree widely, and a film may have open gaps between its grains.", "clean_boundary": {"method": "r²SCAN", "crystal": "CsCl type", "sigma": 5, "disorientation_deg": 36.87, "energy_J_m2": 1.503, "excess_volume_A": 0.47, "work_of_separation_J_m2": 3.5, "roomiest_hole_radius_A": 2.24, "roomiest_hole_radius_in_the_bulk_A": 1.67, "repeat_in_coincidence_cells": 1, "found_by": "A search of 1,000 trials on interatomic potentials, ranked by the learned PET-MAD, varied the grains' slide, the boundary's number of atoms and its repeat, at the crystal's composition. r²SCAN relaxed the lowest candidates, and this is the lowest of those that ended soundly, or the simplest that ties with it."}, "doubts": ["Some of these results are doubtful; see the notes after them."], "at_the_boundary": [{"defect": "Sn in place of Rh, with one Rh vacancy", "searched": {"PET-MAD": {"starts": 91, "forms": 122, "paths": 221}, "r²SCAN": {"forms": 17, "paths": 8, "further_tops_looked_at": 4}}, "forms": [{"form": "A", "Sn": {"height_A": 0.0, "neighbours_A": {"Rh": [2.75, 3.12, 3.13, 3.28, 3.28], "Al": [2.84, 2.88, 2.94, 2.95, 3.0, 3.0]}, "next_atom_beyond_those_A": 3.53, "Voronoi_volume_A3": 20.1, "from_the_nearest_Rh_site_A": 1.34}, "emptiest_Rh_site_before_it_was_emptied": {"height_A": 1.29, "neighbours_A": {"Al": [2.47, 2.47, 2.51, 2.51, 2.69, 2.69], "Rh": [2.59, 2.89, 2.92, 2.98, 2.98]}, "next_atom_beyond_those_A": 3.3, "Voronoi_volume_A3": 14.3}, "nearest_atom_to_that_site_now_A": 1.35, "Sn_to_that_A": 1.35, "over_the_lowest_form_eV": {"r²SCAN": 0.0}}, {"form": "B", "Sn": {"height_A": 1.13, "neighbours_A": {"Rh": [2.48, 2.86, 2.88, 2.88, 2.94, 3.16], "Al": [2.75, 2.75, 2.76, 2.76, 2.88, 2.91]}, "next_atom_beyond_those_A": 3.81, "Voronoi_volume_A3": 16.2, "from_the_nearest_Rh_site_A": 0.18}, "emptiest_Rh_site_before_it_was_emptied": {"height_A": 1.29, "neighbours_A": {"Al": [2.47, 2.47, 2.51, 2.51, 2.69, 2.69], "Rh": [2.59, 2.89, 2.92, 2.98, 2.98]}, "next_atom_beyond_those_A": 3.3, "Voronoi_volume_A3": 14.3}, "nearest_atom_to_that_site_now_A": 2.4, "Sn_to_that_A": 3.85, "over_the_lowest_form_eV": {"r²SCAN": 0.76}}, {"form": "C", "Sn": {"height_A": 1.91, "neighbours_A": {"Rh": [2.65, 2.88, 2.89, 3.09], "Al": [2.72, 2.72, 2.8, 2.8, 2.86, 2.86, 2.87, 2.87]}, "next_atom_beyond_those_A": 3.97, "Voronoi_volume_A3": 16.4, "from_the_nearest_Rh_site_A": 0.17}, "emptiest_Rh_site_before_it_was_emptied": {"height_A": 3.06, "neighbours_A": {"Al": [2.5, 2.5, 2.57, 2.57, 2.62, 2.62, 2.64, 2.64], "Rh": [2.92, 2.98, 2.98, 2.98, 3.02, 3.15]}, "next_atom_beyond_those_A": 4.17, "Voronoi_volume_A3": 13.3}, "nearest_atom_to_that_site_now_A": 2.34, "Sn_to_that_A": 3.12, "over_the_lowest_form_eV": {"r²SCAN": 1.99}}, {"form": "D", "Sn": {"height_A": 1.82, "neighbours_A": {"Rh": [2.67, 2.85, 3.16, 3.27], "Al": [2.68, 2.74, 2.81, 2.82, 2.84, 2.86, 2.91, 2.91]}, "next_atom_beyond_those_A": 3.84, "Voronoi_volume_A3": 17.3, "from_the_nearest_Rh_site_A": 0.26}, "emptiest_Rh_site_before_it_was_emptied": {"height_A": 2.08, "neighbours_A": {"Al": [2.53, 2.53, 2.57, 2.57, 2.61, 2.61, 2.73, 2.73], "Rh": [2.89, 2.98, 2.98, 3.02, 3.04]}, "next_atom_beyond_those_A": 4.15, "Voronoi_volume_A3": 13.9}, "nearest_atom_to_that_site_now_A": 2.45, "Sn_to_that_A": 3.0, "over_the_lowest_form_eV": {"r²SCAN": 2.12}}, {"form": "E", "Sn": {"height_A": 1.84, "neighbours_A": {"Rh": [2.7, 2.88, 2.93, 3.16, 3.18], "Al": [2.73, 2.81, 2.83, 2.84, 2.85, 2.86, 2.89, 2.89]}, "next_atom_beyond_those_A": 3.89, "Voronoi_volume_A3": 16.8, "from_the_nearest_Rh_site_A": 0.24}, "emptiest_Rh_site_before_it_was_emptied": {"height_A": 0.0, "neighbours_A": {"Al": [2.62, 2.62, 2.62, 2.62, 2.69, 2.69, 2.69, 2.69], "Rh": [2.98, 2.98, 3.15, 3.15, 3.3, 3.3]}, "next_atom_beyond_those_A": 4.16, "Voronoi_volume_A3": 15.0}, "nearest_atom_to_that_site_now_A": 2.26, "Sn_to_that_A": 5.0, "over_the_lowest_form_eV": {"r²SCAN": 2.65}}, {"form": "F", "Sn": {"height_A": 3.01, "neighbours_A": {"Al": [2.71, 2.71, 2.74, 2.74, 2.8, 2.8, 2.82, 2.82], "Rh": [2.75, 2.92, 2.92, 3.03, 3.14]}, "next_atom_beyond_those_A": 4.1, "Voronoi_volume_A3": 15.5, "from_the_nearest_Rh_site_A": 0.14}, "emptiest_Rh_site_before_it_was_emptied": {"height_A": 2.08, "neighbours_A": {"Al": [2.53, 2.53, 2.57, 2.57, 2.61, 2.61, 2.73, 2.73], "Rh": [2.89, 2.98, 2.98, 3.02, 3.04]}, "next_atom_beyond_those_A": 4.15, "Voronoi_volume_A3": 13.9}, "nearest_atom_to_that_site_now_A": 2.5, "Sn_to_that_A": 3.13, "over_the_lowest_form_eV": {"r²SCAN": 3.15}}], "main_hops": [{"hop": 1, "between_forms": ["A", "B"], "atoms_that_move_A": [["Rh", 2.89], ["Sn", 1.17]], "Sn_at_the_top": {"height_A": 0.4, "neighbours_A": {"Rh": [2.42, 2.58, 2.74, 2.8], "Al": [2.61, 2.82, 2.94, 3.07, 3.08]}, "next_atom_beyond_those_A": 3.37, "Voronoi_volume_A3": 17.0}, "top_over_its_two_ends_eV": {"r²SCAN": [2.02, 1.27]}, "top_over_the_lowest_form_eV": {"r²SCAN": 2.02}}, {"hop": 2, "between_forms": ["C", "F"], "atoms_that_move_A": [["Sn", 3.22]], "Sn_at_the_top": {"height_A": 2.01, "neighbours_A": {"Al": [2.46, 2.47, 2.56, 2.86], "Rh": [2.78, 2.9, 2.96]}, "next_atom_beyond_those_A": 3.3, "Voronoi_volume_A3": 19.4}, "top": "A saddle that converged only to 0.18 eV/Å.", "top_over_its_two_ends_eV": {"r²SCAN": [2.8, 1.64]}, "top_over_the_lowest_form_eV": {"r²SCAN": 4.79}}, {"hop": 3, "between_forms": ["D", "E"], "atoms_that_move_A": [["Rh", 3.98]], "Rh_at_the_top": {"height_A": 0.07, "neighbours_A": {"Al": [2.24, 2.26, 2.27, 2.29]}, "next_atom_beyond_those_A": 2.85, "Voronoi_volume_A3": 16.8}, "top_over_its_two_ends_eV": {"r²SCAN": [3.4, 2.87]}, "top_over_the_lowest_form_eV": {"r²SCAN": 5.52}}], "lowest_route_along_[001]": {"hops_in_a_repeat": 3, "repeat_A": {"[001]": 2.98, "[1-30]": 0.0}, "highest_hop": 1, "migration_barrier_eV": {"r²SCAN": 2.02, "PBEsol": 2.09, "RPBE": 1.86}}, "lowest_route_along_[1-30]": {"hops_in_a_repeat": 19, "repeat_A": {"[001]": 0.0, "[1-30]": 9.42}, "highest_hop": 3, "migration_barrier_eV": {"r²SCAN": 5.52, "PBEsol": 5.72, "RPBE": 5.14}}}], "structures": {"of": "Sn in place of Rh, with one Rh vacancy, at the boundary, relaxed in r²SCAN", "cell_A": [[8.9356, 0.0, 0.0], [0.0, 9.419, 0.0], [0.0, 0.0, 25.4271]], "boundary_at_z_A": 12.71, "symbols": "Al Al Al Al Al Al Al Al Al Al Al Al Al Al Al Rh Rh Rh Rh Rh Rh Rh Rh Rh Al Al Al Al Al Al Al Al Al Al Al Al Al Al Al Al Al Al Al Al Al Al Al Al Al Al Al Al Al Al Al Al Al Al Al Al Al Al Al Al Al Al Al Al Al Al Al Al Al Al Al Al Al Al Al Al Al Al Al Al Al Al Al Rh Rh Rh Rh Rh Rh Rh Rh Rh Rh Rh Rh Rh Rh Rh Rh Rh Rh Rh Rh Rh Rh Rh Rh Rh Rh Rh Rh Rh Rh Rh Rh Rh Rh Rh Rh Rh Rh Rh Rh Rh Rh Rh Rh Rh Rh Rh Rh Rh Rh Rh Rh Rh Rh Rh Rh Rh Rh Rh Rh Rh Rh Rh Rh Rh Rh Rh Sn", "lowest_form_A": [[1.49, 8.92, 0.0], [1.49, 6.07, 1.3], [1.49, 3.24, 1.94], [1.49, 3.24, 23.49], [1.49, 6.07, 24.12], [4.47, 8.92, 0.0], [4.47, 6.07, 1.3], [4.47, 3.24, 1.94], [4.47, 3.24, 23.49], [4.47, 6.07, 24.12], [7.45, 8.92, 0.0], [7.45, 6.07, 1.3], [7.45, 3.24, 1.94], [7.45, 3.24, 23.49], [7.45, 6.07, 24.12], [0.0, 4.36, 0.0], [0.0, 1.32, 1.29], [0.0, 1.32, 24.13], [2.98, 4.36, 0.0], [2.98, 1.32, 1.29], [2.98, 1.32, 24.13], [5.96, 4.36, 0.0], [5.96, 1.32, 1.29], [5.96, 1.32, 24.13], [1.49, 0.45, 3.06], [1.49, 7.06, 3.97], [1.49, 4.2, 4.95], [1.49, 1.41, 5.88], [1.49, 8.0, 6.84], [1.49, 5.21, 7.76], [1.49, 2.36, 8.74], [1.44, 8.97, 9.71], [1.5, 6.15, 10.71], [1.51, 3.36, 11.4], [1.54, 0.7, 12.72], [1.51, 3.36, 14.03], [1.5, 6.15, 14.72], [1.44, 8.97, 15.72], [1.49, 2.36, 16.69], [1.49, 5.21, 17.67], [1.49, 8.0, 18.59], [1.49, 1.41, 19.55], [1.49, 4.2, 20.48], [1.49, 7.06, 21.46], [1.49, 0.45, 22.37], [4.47, 0.45, 3.06], [4.47, 7.06, 3.97], [4.47, 4.2, 4.95], [4.47, 1.41, 5.88], [4.47, 8.0, 6.85], [4.47, 5.22, 7.76], [4.46, 2.34, 8.73], [4.47, 8.95, 9.68], [4.47, 6.19, 10.78], [4.47, 3.35, 11.41], [4.47, 0.49, 12.72], [4.47, 3.35, 14.02], [4.47, 6.2, 14.65], [4.47, 8.95, 15.75], [4.47, 2.35, 16.7], [4.47, 5.22, 17.67], [4.47, 8.0, 18.58], [4.47, 1.41, 19.55], [4.47, 4.2, 20.48], [4.47, 7.06, 21.46], [4.47, 0.45, 22.37], [7.44, 0.45, 3.06], [7.45, 7.06, 3.97], [7.45, 4.2, 4.95], [7.44, 1.41, 5.88], [7.45, 8.0, 6.84], [7.45, 5.21, 7.76], [7.45, 2.36, 8.74], [7.5, 8.97, 9.7], [7.43, 6.14, 10.69], [7.43, 3.36, 11.4], [7.37, 0.73, 12.71], [7.43, 3.36, 14.03], [7.43, 6.14, 14.74], [7.5, 8.97, 15.73], [7.45, 2.36, 16.69], [7.45, 5.21, 17.67], [7.45, 8.0, 18.59], [7.45, 1.41, 19.55], [7.45, 4.2, 20.48], [7.45, 7.06, 21.46], [7.44, 0.45, 22.37], [0.0, 7.96, 2.08], [0.0, 5.1, 3.05], [0.0, 2.35, 4.02], [0.0, 8.94, 4.96], [0.0, 6.11, 5.85], [0.0, 3.3, 6.85], [0.0, 0.48, 7.77], [0.0, 7.09, 8.72], [0.0, 4.34, 9.65], [-0.0, 1.46, 10.63], [0.0, 4.99, 12.72], [0.0, 1.46, 14.8], [0.0, 4.34, 15.78], [0.0, 7.09, 16.71], [0.0, 0.48, 17.66], [0.0, 3.3, 18.58], [0.0, 6.11, 19.58], [0.0, 8.94, 20.47], [0.0, 2.35, 21.4], [0.0, 5.1, 22.38], [-0.0, 7.96, 23.35], [2.98, 7.96, 2.08], [2.98, 5.11, 3.06], [2.98, 2.35, 4.02], [2.98, 8.94, 4.96], [2.98, 6.12, 5.87], [2.98, 3.3, 6.85], [2.98, 0.48, 7.77], [2.97, 7.07, 8.71], [2.99, 4.3, 9.64], [2.97, 1.44, 10.64], [2.92, 8.08, 11.42], [2.98, 5.09, 12.72], [2.92, 8.08, 14.0], [2.98, 1.44, 14.79], [2.99, 4.3, 15.79], [2.97, 7.07, 16.72], [2.98, 0.48, 17.66], [2.98, 3.3, 18.58], [2.98, 6.12, 19.56], [2.98, 8.94, 20.47], [2.98, 2.35, 21.4], [2.98, 5.11, 22.37], [2.98, 7.96, 23.35], [5.96, 7.96, 2.08], [5.96, 5.11, 3.06], [5.96, 2.35, 4.02], [5.96, 8.94, 4.96], [5.96, 6.12, 5.87], [5.96, 3.3, 6.85], [5.96, 0.48, 7.77], [5.96, 7.07, 8.71], [5.95, 4.3, 9.64], [5.96, 1.44, 10.63], [6.04, 8.07, 11.42], [5.96, 5.08, 12.72], [6.04, 8.07, 14.0], [5.96, 1.44, 14.8], [5.95, 4.3, 15.79], [5.97, 7.07, 16.72], [5.96, 0.48, 17.66], [5.96, 3.3, 18.58], [5.96, 6.12, 19.56], [5.96, 8.93, 20.47], [5.96, 2.35, 21.4], [5.96, 5.11, 22.37], [5.96, 7.96, 23.35], [-0.08, 7.74, 12.72]], "top_of_the_easiest_route_A": [[1.49, 8.92, 0.0], [1.49, 6.07, 1.3], [1.49, 3.24, 1.94], [1.49, 3.24, 23.49], [1.49, 6.07, 24.12], [4.47, 8.92, 0.0], [4.47, 6.07, 1.3], [4.47, 3.24, 1.94], [4.47, 3.24, 23.49], [4.47, 6.07, 24.12], [7.45, 8.92, 0.0], [7.45, 6.07, 1.3], [7.45, 3.24, 1.94], [7.45, 3.24, 23.49], [7.45, 6.07, 24.12], [0.0, 4.36, 0.0], [0.0, 1.32, 1.29], [0.0, 1.32, 24.13], [2.98, 4.36, 0.0], [2.98, 1.32, 1.29], [2.98, 1.32, 24.13], [5.96, 4.36, 0.0], [5.96, 1.32, 1.29], [5.96, 1.32, 24.13], [1.47, 0.44, 3.05], [1.46, 7.05, 3.96], [1.46, 4.19, 4.94], [1.45, 1.4, 5.87], [1.44, 7.99, 6.84], [1.44, 5.2, 7.75], [1.44, 2.33, 8.73], [1.41, 8.93, 9.78], [1.47, 6.14, 10.75], [1.43, 3.34, 11.4], [1.52, 0.71, 12.65], [1.58, 3.32, 14.02], [1.63, 6.02, 14.72], [1.6, 9.1, 15.99], [1.54, 2.38, 16.71], [1.55, 5.22, 17.68], [1.54, 8.01, 18.61], [1.53, 1.43, 19.57], [1.52, 4.21, 20.49], [1.51, 7.07, 21.46], [1.5, 0.45, 22.37], [4.45, 0.44, 3.05], [4.44, 7.05, 3.96], [4.44, 4.19, 4.94], [4.43, 1.4, 5.87], [4.4, 7.99, 6.83], [4.4, 5.2, 7.74], [4.4, 2.32, 8.71], [4.34, 8.96, 9.68], [4.38, 6.15, 10.77], [4.44, 3.33, 11.41], [4.43, 0.46, 12.73], [4.54, 3.35, 14.02], [4.5, 6.23, 14.62], [4.49, 8.96, 15.73], [4.52, 2.36, 16.7], [4.52, 5.24, 17.67], [4.52, 8.01, 18.59], [4.53, 1.43, 19.58], [4.5, 4.22, 20.49], [4.49, 7.06, 21.46], [4.49, 0.45, 22.38], [7.43, 0.44, 3.05], [7.42, 7.05, 3.96], [7.42, 4.19, 4.94], [7.41, 1.4, 5.88], [7.41, 7.99, 6.83], [7.4, 5.2, 7.72], [7.4, 2.34, 8.72], [7.4, 8.96, 9.66], [7.26, 6.03, 10.49], [7.38, 3.38, 11.4], [7.3, 0.86, 12.71], [7.47, 3.38, 14.03], [7.52, 6.18, 14.76], [7.61, 8.96, 15.69], [7.49, 2.36, 16.69], [7.5, 5.23, 17.67], [7.49, 8.01, 18.58], [7.47, 1.43, 19.57], [7.48, 4.22, 20.48], [7.47, 7.06, 21.46], [7.46, 0.45, 22.38], [-0.01, 7.96, 2.08], [-0.01, 5.1, 3.05], [-0.02, 2.34, 4.02], [-0.03, 8.93, 4.96], [-0.04, 6.1, 5.84], [-0.04, 3.28, 6.84], [-0.04, 0.46, 7.78], [-0.05, 7.07, 8.72], [-0.04, 4.31, 9.63], [-0.08, 1.44, 10.62], [0.04, 5.04, 12.75], [0.06, 1.46, 14.78], [0.06, 4.3, 15.79], [0.09, 7.09, 16.7], [0.03, 0.5, 17.71], [0.04, 3.32, 18.58], [0.04, 6.13, 19.56], [0.03, 8.94, 20.48], [0.02, 2.36, 21.41], [0.01, 5.11, 22.37], [0.01, 7.96, 23.35], [2.97, 7.96, 2.07], [2.96, 5.1, 3.06], [2.95, 2.34, 4.02], [2.94, 8.93, 4.95], [2.93, 6.11, 5.86], [2.93, 3.29, 6.84], [2.91, 0.46, 7.76], [2.9, 7.05, 8.73], [2.93, 4.27, 9.64], [2.91, 1.44, 10.63], [2.88, 8.06, 11.59], [3.01, 5.01, 12.7], [0.94, 8.14, 14.0], [3.04, 1.42, 14.81], [3.06, 4.31, 15.8], [3.05, 7.09, 16.68], [3.07, 0.51, 17.72], [3.03, 3.32, 18.59], [3.02, 6.12, 19.58], [3.02, 8.94, 20.48], [3.0, 2.36, 21.42], [2.99, 5.11, 22.38], [2.99, 7.96, 23.35], [5.95, 7.96, 2.08], [5.94, 5.1, 3.06], [5.93, 2.34, 4.01], [5.92, 8.93, 4.95], [5.92, 6.11, 5.85], [5.91, 3.28, 6.82], [5.9, 0.46, 7.75], [5.88, 7.06, 8.66], [5.87, 4.24, 9.58], [5.89, 1.44, 10.6], [5.86, 8.06, 11.36], [5.99, 5.14, 12.74], [6.05, 8.11, 14.01], [6.0, 1.45, 14.81], [6.0, 4.31, 15.8], [6.02, 7.1, 16.7], [6.02, 0.49, 17.66], [6.0, 3.32, 18.59], [6.0, 6.13, 19.56], [5.99, 8.94, 20.47], [5.98, 2.36, 21.42], [5.97, 5.11, 22.37], [5.97, 7.96, 23.35], [-0.72, 7.64, 12.31]]}, "notes_on_the_results": {"doubts": ["For Sn in place of Rh, with one Rh vacancy, at the boundary: its route along [1-30] passes a form with an atom on another element's site, and such routes weren't sought systematically."]}, "run_times": ["search for forms and paths on the learned potential PET-MAD (155 atoms): 2,090 s on 16 vCPUs (Intel Xeon).", "force constants on the learned potential PET-MAD, from which DFT's optimiser starts, 8 runs (155 atoms): 54 to 240 s each on 8 vCPUs (AMD EPYC, Intel Xeon).", "r²SCAN relaxations of forms, paths and saddles in the DFT code, 9 runs (155 atoms): 21 to 182 s each on one H100.", "search for forms and paths on the learned potential PET-MAD, 10 runs (127 to 155 atoms): 3 to 542 s each on 8 vCPUs (AMD EPYC, Intel Xeon).", "r²SCAN single point, with a search for lower electronic states, in the DFT code, 13 runs (127 to 155 atoms): 30 to 45 s each on one H100.", "PBEsol stresses of the perfect crystal, for its lattice, in the DFT code (2 atoms): 10 s on 16 vCPUs (AMD EPYC).", "PBEsol single point, with a search for lower electronic states, in the DFT code, 6 runs (127 to 155 atoms): 17 to 29 s each on one H100.", "RPBE stresses of the perfect crystal, for its lattice, in the DFT code (2 atoms): 8 s on 16 vCPUs (AMD EPYC).", "RPBE single point, with a search for lower electronic states, in the DFT code, 6 runs (127 to 155 atoms): 19 to 34 s each on one H100.", "r²SCAN single point, with a search for lower electronic states, in the DFT code (156 atoms): 38 s on one H200.", "PBEsol single point, with a search for lower electronic states, in the DFT code (156 atoms): 18 s on one H200.", "RPBE single point, with a search for lower electronic states, in the DFT code (156 atoms): 21 s on one H200.", "r²SCAN relaxations of forms, paths and saddles in the DFT code, 6 runs (127 atoms): 223 to 817 s each on 8 vCPUs (AMD EPYC 9755).", "r²SCAN single point, with a search for lower electronic states, in the DFT code (128 atoms): 207 s on 16 vCPUs (AMD EPYC).", "PBEsol single point, with a search for lower electronic states, in the DFT code (128 atoms): 87 s on 16 vCPUs (AMD EPYC).", "RPBE single point, with a search for lower electronic states, in the DFT code (128 atoms): 80 s on 16 vCPUs (AMD EPYC)."]}